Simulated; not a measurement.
{"formula": "Cs2NaBP2", "space_group": "C2/m", "property": "Bader charges", "method": {"name": "r²SCAN+rVV10, with Bader's analysis of the density", "program": "our DFT code", "known_error": "In our tests on over 100 crystals, our DFT code's and VASP's mean charges of an element differed by 0.01 e in the median, and by about 0.3 e at most, in perchlorates, where our DFT code's match a calculation with all the electrons."}, "notes": ["Sites are numbered by element in the order of the structure's list, and are given only where an element's atoms differ by 0.05 e or more.", "A Bader charge is not an oxidation state: in a salt it's usually smaller, and in an alloy it also counts how the atoms share the space.", "Our own script averages the atoms' charges, and gives any maximum of the density on a bond between two like atoms of a non-metal or metalloid to those atoms.", "The remaining notes are on the crystal's structure and ground state.", "The gap in r²SCAN+rVV10 is typically 20 to 30% too narrow, by our tests."], "values": {"mean_charges_e": {"Cs": 0.74, "Na": 0.82, "B": -1.07, "P": -0.62}, "charges_of_unlike_sites_e": {"B1": -1.04, "B2": -1.1, "P1": -0.65, "P2": -0.58}, "mean_basin_volumes_Å3": {"Cs": 39.9, "Na": 10.8, "B": 18.6, "P": 38.7}}, "structure": {"cell": {"a": 12.627, "b": 5.332, "c": 12.615, "beta": 118.12}, "sites": [["Cs", "4i", 0.0909, 0, 0.4021], ["Cs", "4i", 0.332, 0, 0.8198], ["Na", "4i", 0.3388, 0, 0.1234], ["B", "2a", 0, 0, 0], ["B", "2d", 0, 0.5, 0.5], ["P", "4i", 0.0899, 0, 0.9263], ["P", "4i", 0.3637, 0, 0.3638]], "relaxed_in": "r²SCAN+rVV10", "starting_structure": "a calculated one from the Alexandria database"}, "ground_state": {"method": "r²SCAN+rVV10", "program": "our DFT code", "energy_above_hull_meV_per_atom": 0, "magnetic_order": "none"}, "run_times": {"this_property": ["Our DFT code, r²SCAN+rVV10 single point with Bader charges (12 atoms, 120 k-points): 13 s on 16 vCPUs (Intel Xeon)."]}}